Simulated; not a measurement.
{"formula": "GdNiBi", "space_group": "F-43m", "property": "magnetocrystalline anisotropy and orbital moments", "method": {"name": "r²SCAN with spin–orbit coupling, in the projected form, by second variation, and then self-consistently", "program": "dft", "known_error": "On insulators of Gd and Eu in our tests, the results that passed our checks missed the measured anisotropy by up to 0.4 meV for each such atom. r²SCAN has no unique form for spins that can tilt. On 60 random magnets with small cells, in the DFT code but with older PAW data and coarser k-meshes, the spin–orbit part in its multicollinear form, which we trust less, differed from the projected form's by a median of 21%, and had the other sign for 6."}, "notes": ["In the calculated order, spins are opposed in half of the Gd–Gd pairs at 4.59 Å and in all at 6.49 Å. The real crystal's pattern can be another.", "A half-filled f shell has next to no orbital moment, so its own anisotropy is small. In our tests on gadolinium and on compounds of it and of europium, the results that passed our checks missed the measured anisotropy by up to 0.4 meV for each such atom in insulators, in r²SCAN, and by up to 1.8 in metals, in PBEsol.", "The anisotropy is for 0 K, and includes the dipolar energy. We haven't tested the orbital moments against measurements.", "The remaining notes are on the crystal's structure and ground state.", "Without spin–orbit coupling, the gap in r²SCAN of a compound of Pb, Bi or Po can be far wider than the real one, as it is in PbTe and Bi₂Te₃.", "r²SCAN can choose the wrong magnetic order, or give one to a crystal that really has none."], "values": {"anisotropy_constant_MJ_per_m3": -0.77, "anisotropy_energy_meV_per_magnetic_atom": -0.33, "easy_plane_at_right_angles_to": "[1 −1 1]", "direction_is_clear_of_the_known_error": false, "orbital_moments_μB": {"spins along [1 −1 1]": {"Gd": -0.003, "Ni": 0.009}, "spins along [110]": {"Gd": -0.007, "Ni": 0.005}}}, "structure": {"cell": {"a": 6.491}, "sites": [["Gd", "4a", 0, 0, 0], ["Ni", "4c", 0.25, 0.25, 0.25], ["Bi", "4b", 0.5, 0.5, 0.5]], "relaxed_in": "r²SCAN", "starting_structure": "a calculated one from the Materials Project"}, "ground_state": {"method": "r²SCAN", "program": "dft", "energy_above_hull_meV_per_atom": 4, "magnetic_order": "antiferromagnetic"}, "notes_on_the_results": {"notes": ["Spin–orbit coupling is added to the collinear state by second variation, and then self-consistently. In r²SCAN the spin moments within atomic spheres are Gd ±7.06, Ni ±0.06 μB. Without spin–orbit coupling, and on a rough k-mesh, the gap is about 0.4 eV. With the coupling, the narrowest in the self-consistent runs is 0.28 eV.", "The spins come out lying in the plane at right angles to [1 −1 1]. Along [1 −1 1] they cost 0.328 meV per magnetic atom more, so K = −0.77 MJ/m³, to within about 0.03 from the k-points and their smearing. K is less than semilocal functionals can miss by for half-filled f shells, so which direction is easier isn't settled. The order has less symmetry than the crystal, and this is for the domain whose spins are reversed by the shortest step along [101] and kept by that along [011].", "In meV per magnetic atom, the energy along [110] less that along [1 −1 1] is made of −0.103 from spin–orbit coupling in second variation, −0.008 from making it self-consistent and −0.217 from the dipolar fields between the atoms (without a sample's shape). Half the change in each element's spin–orbit energy is Gd −0.043, Ni +0.017, Bi −0.079. That splits what two elements cause together equally between them, and would add up to the first part if second order were exact.", "Orbital moments are means over a site's atoms, projected on orthogonalised (Löwdin) atomic orbitals, in second variation, and positive where parallel to the atom's spin.", "The dipolar part is summed over the spin density of the run without spin–orbit coupling. It leaves out each atom's field on itself, taking an atom to be all the points that lie nearest to it.", "In its projected form, r²SCAN sees the spin density only along the direction that is being tested, so a tilt of the spins away from that direction has no exchange field.", "The finest k-mesh has 864 points, with a smearing of 0.05 eV. The directions are compared by their free energies at that smearing. The PAW data and the cutoff, of 528 eV, are the defaults of the DFT code."]}, "run_times": {"this_property": ["r²SCAN single point (6 atoms, 108 k-points, spin-polarised): 7 s on 8 vCPUs (Intel Xeon).", "NumPy and SciPy, dipolar sum over the spin density: 2 s on 8 vCPUs (Intel Xeon).", "r²SCAN single point with force-theorem magnetic anisotropy, continued from the converged state (6 atoms, 108 k-points, 864-point k-mesh for the non-self-consistent bands, spin-polarised): 52 s on 8 vCPUs (Intel Xeon).", "r²SCAN+SOC single point, 2 runs (6 atoms, 864 k-points, non-collinear): 58 s to 2.2 min each on 8 vCPUs (Intel Xeon).", "Together these used 33 vCPU-minutes."]}}